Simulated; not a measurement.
{"formula": "CuZn2InSe4", "space_group": "I-42m", "property": "point defect", "of": {"defect": "Mg on Cu's site"}, "method": {"name": "r²SCAN supercell at one k-point, searched from several starting structures in PBEsol, corrected for its size, and set against HSE06's band edges", "program": "VASP 6.6.1, with our DFT code for the band edges and the permittivity, and pydefect 0.10.1 for the correction", "known_error": "Twenty donors' levels were 0.15 eV from measured ones on average, but the seven deeper than 0.1 eV were 0.4 off and the worst 1.4; formation energies were 0.5 eV off for Schottky and Frenkel pairs, nearly all in halides, and a like calculation of neutral oxygen vacancies was 0.8 eV off."}, "notes": ["Charges from +1 to −1 were calculated, in a supercell of 48 atoms whose images lie 10.7 Å apart. There, at one mean-value k-point, away from Γ, VASP relaxed eight defect structures with PBEsol, and then, with r²SCAN, the best at each charge that the defect held. A relaxation stops, often at its first step in the second functional, once it is predicted to gain under 4 meV more in the first or 8 meV in the second, and that gain is counted. One that runs out of steps may have up to 50 meV left. The size correction (after Kumagai and Oba) uses a static permittivity of 11.0 to 11.2 by axis.", "Only the nearest neighbours are listed, so longer bonds may be left out.", "The remaining notes are on the crystal's structure and ground state.", "r²SCAN puts Cu's and Ag's filled d levels too high, so such a compound's gap is typically 0.6 to 1.1 eV too narrow, and can close."], "caution": "Some of these results are doubtful; see the notes after them.", "structure": {"cell": {"a": 5.735, "c": 11.497}, "sites": [["Cu", "2a", 0, 0, 0], ["Zn", "4d", 0, 0.5, 0.25], ["In", "2b", 0, 0, 0.5], ["Se", "8i", 0.2356, 0.2356, 0.1284]], "relaxed_in": "r²SCAN", "starting_structure": "a calculated one from the Materials Project"}, "values": {"host_band_gap_eV": 1.43, "stable_charges": [1, 0], "transition_levels": [{"charges": "+1/0", "above_valence_band_eV": 1.42, "below_conduction_band_eV": 0.01, "kind": "shallow donor"}], "formation_energy_with_fermi_level_at_valence_band_top_eV": {"+1": -0.62, "0": 0.8}, "formation_energy_with_fermi_level_in_mid_gap_eV": 0.1, "growth_for_these_energies": {"favours_the_defect": "most", "chemical_potentials_from_elements_at_0_K_eV": {"Mg": -2.08, "Cu": 0.0}, "in_equilibrium_with": ["the phases into which the crystal would decompose, in its place", "elemental Cu", "solid ZnSe from the Materials Project", "solid MgSe from the Materials Project", "solid ZnIn₂Se₄ from the Materials Project"]}}, "ground_state": {"method": "r²SCAN", "program": "our DFT code", "energy_above_hull_meV_per_atom": 5, "magnetic_order": "none"}, "notes_on_the_results": {"notes": ["Aligned by the mean electrostatic potential, HSE06's valence-band top lies 0.54 eV below r²SCAN's, and its conduction-band bottom 0.18 eV above r²SCAN's, whose gap is 0.71 eV with the supercell's settings. Unless it is said below, a deep level stays put while those edges move, so its depth changes by that edge's shift.", "The level (+1/0) is shallow: no deeper state of its electron was found by a search that began in PBEsol, and a hydrogen-like model with a calculated band mass of 0.11 free-electron masses binds it by roughly 0.012 eV.", "At a charge of +1, it has 4 Se at 2.53 Å, where Cu had 4 Se at 2.41 Å.", "These energies put the crystal 5 meV per atom above its competing phases of other formulas, which is within the functional's error, so it is taken as level with them, which narrows the chemical potentials' range or fixes them.", "At a charge of −1 the extra electrons spread widely from each of the search's usual starting structures that settled in PBEsol, whose conduction band lies too low. So three distorted starting structures were relaxed again at a k-point where that band lies 0.23 eV higher. The lowest structure that kept those electrons localised was relaxed in r²SCAN at the usual k-point, and kept them there too.", "With the Fermi level at the valence-band top, the formation energy is 3.61 eV at a charge of −1. By these runs that charge is never stable, and in a larger cell the defect may not keep it.", "With the Fermi level less than 0.62 eV above the valence-band top its energy is below zero, so it would form until it had pushed the Fermi level back."]}, "run_times": {"this_property": ["Our DFT code, r²SCAN single point (8 atoms, 75 k-points): 10 s on 4 vCPUs (AMD EPYC).", "Our DFT code, HSE06 single point (8 atoms, 75 k-points): 33 s on 16 vCPUs (AMD EPYC).", "Our DFT code, r²SCAN single point with band energies (8 atoms, 5×5×5 k-mesh, bands at 4 k-points): 12 s on 4 vCPUs (AMD EPYC).", "Our DFT code, r²SCAN DFPT Γ-point phonons, permittivity and Born charges with their ground state (8 atoms, 200 k-points, further k-points of its own for the field's response): 70 s on 16 vCPUs (AMD EPYC).", "pydefect, finite-size charge corrections, 10 runs: 2 to 3 s each on 4 vCPUs, summing to 21 s.", "Its runs, timed or not, include those on the perfect crystal, and any on an element, but not those behind its hull of competing phases."]}}